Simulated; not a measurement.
{"formula": "Ba2InBiO", "space_group": "P2_1/m", "property": "lattice thermal conductivity", "of": {"temperature_K": 300}, "method": {"name": "the phonons' Boltzmann equation with three-phonon, four-phonon and isotope scattering, and wave-like tunnelling between branches, on forces from r²SCAN+rVV10", "program": "The DFT code, phono3py 4.13 and FourPhonon 1.3, with our own scripts for the force constants", "known_error": "In our test of r²SCAN near 300 K on 44 crystals that are bonded in three dimensions, it lay typically 13% above single crystals' measured values and 50% above polycrystals', and one in ten was off by a factor of 2."}, "notes": ["The crystal is taken as perfectly ordered, and any mixing of its elements on one kind of site, as in a solid solution, would usually lower the conductivity, and greatly if their masses differ widely.", "The conductivity is a mean over directions, for the perfect lattice as it is at 0 K, whether or not that survives to this temperature.", "The force constants were fitted to the forces in 142 randomly displaced supercells, with Born charges found by perturbation theory with r²SCAN.", "The strongest bonds set the cubic forces' share, which says little of a loosely held atom.", "The carriers' medians are weighted by the heat that each mode carries, and that of the free path needn't be the product of the other two. These medians follow whichever modes still carry the heat, so more scattering can raise them.", "The carriers' speed along a direction is only its part that way, and the figures that name no direction are of the mean.", "Branches are counted from the lowest at each wavevector.", "The phonons' mesh has 945 wavevectors, and a listed mode's share of the heat is that of all its equivalent wavevectors together. The modes nearest Γ also stand for the longer waves that the mesh misses, so their shares, and those of the lowest frequencies, depend on the mesh.", "Tunnelling between branches is in the conductivity, and is left out of the shares of the heat and of the medians.", "An element's sites are numbered in the order in which the structure lists them.", "Wavevectors q are in the reciprocal axes of the conventional cell.", "The vibrations are calculated without spin–orbit coupling, which can shift them with such heavy atoms.", "The remaining notes are on the crystal's structure and ground state.", "Without spin–orbit coupling, the gap in r²SCAN+rVV10 of a compound of Pb, Bi or Po can be far wider than the real one, as it is in PbTe and Bi₂Te₃."], "structure": {"cell": {"a": 7.121, "b": 4.628, "c": 10.304, "beta": 104.8}, "sites": [["Ba", "2e", 0.1783, 0.25, 0.3962], ["Ba", "2e", 0.7046, 0.25, 0.9092], ["In", "2e", 0.6467, 0.25, 0.3309], ["Bi", "2e", 0.1771, 0.25, 0.7964], ["O", "2e", 0.3469, 0.25, 0.2157]], "relaxed_in": "r²SCAN+rVV10", "starting_structure": "a calculated one from the Alexandria database"}, "values": {"conductivity_W_per_m_K": 1.9, "conductivity_by_axis_W_per_m_K": {"a": 1.7, "b": 2.6, "c": 1.3}, "principal_conductivities_W_per_m_K": [1.3, 1.7, 2.6], "isotopically_pure_conductivity_W_per_m_K": 1.9, "conductivity_in_100_nm_grains_W_per_m_K": 1.3, "conductivity_by_axis_within_one_100_nm_grain_W_per_m_K": {"a": 1.2, "b": 1.9, "c": 0.91}, "frequency_below_which_heat_is_carried_in_100_nm_grains_cm-1": {"50%": 39, "90%": 96}, "percent_of_heat_by_the_lowest_three_branches_in_100_nm_grains": 55, "lattice_thermal_diffusivity_mm2_per_s": 1.6, "isochoric_heat_capacity_MJ_per_m3_K": 1.2, "heat_carriers": {"median_free_path_nm": 25, "median_speed_km_per_s": 1.6, "median_lifetime_ps": 16, "percent_of_heat_capacity_that_carries_half_the_heat": 1.6}, "heat_carriers_along_the_best_direction": {"median_speed_km_per_s": 1.3, "median_lifetime_ps": 14, "percent_of_heat_capacity_that_carries_half_the_heat": 1.2}, "heat_carriers_along_the_worst_direction": {"median_speed_km_per_s": 1.0, "median_lifetime_ps": 18, "percent_of_heat_capacity_that_carries_half_the_heat": 0.66}, "frequency_below_which_heat_is_carried_cm-1": {"50%": 31, "90%": 83}, "percent_of_heat_by_frequency_cm-1": {"0 to 25": 41, "25 to 50": 34, "50 to 75": 12, "75 to 100": 6, "100 to 125": 1, "125 to 150": 0, "150 to 175": 0, "175 to 200": 0, "200 to 225": 0, "over 225": 5}, "percent_of_heat_by_branch": {"1": 26, "2": 20, "3": 21, "4": 6, "5": 3, "6": 4, "7 to 30": 20}, "modes_that_carry_the_most_heat": [{"branch": 1, "at": "q = (0, 1/15, 0)", "equivalent_wavevectors": 2, "frequency_cm-1": 8, "speed_km_per_s": 1.8, "lifetime_ps": 300, "percent_of_heat": 2.5}, {"branch": 3, "at": "q = (0, 1/15, 0)", "equivalent_wavevectors": 2, "frequency_cm-1": 16, "speed_km_per_s": 3.3, "lifetime_ps": 75, "percent_of_heat": 2.1}, {"branch": 3, "at": "q = (1/9, 1/15, 0)", "equivalent_wavevectors": 4, "frequency_cm-1": 23, "speed_km_per_s": 3.1, "lifetime_ps": 40, "percent_of_heat": 1.8}, {"branch": 3, "at": "q = (1/9, 1/15, −1/7)", "equivalent_wavevectors": 4, "frequency_cm-1": 24, "speed_km_per_s": 3.0, "lifetime_ps": 39, "percent_of_heat": 1.6}, {"branch": 3, "at": "q = (0, 0, 1/7)", "equivalent_wavevectors": 2, "frequency_cm-1": 13, "speed_km_per_s": 2.8, "lifetime_ps": 76, "percent_of_heat": 1.4}, {"branch": 3, "at": "q = (1/9, 0, 0)", "equivalent_wavevectors": 2, "frequency_cm-1": 16, "speed_km_per_s": 3.0, "lifetime_ps": 54, "percent_of_heat": 1.4}, {"branch": 2, "at": "q = (0, 1/15, 1/7)", "equivalent_wavevectors": 4, "frequency_cm-1": 11, "speed_km_per_s": 1.6, "lifetime_ps": 120, "percent_of_heat": 1.4}, {"branch": 2, "at": "q = (1/9, 0, −1/7)", "equivalent_wavevectors": 2, "frequency_cm-1": 12, "speed_km_per_s": 1.8, "lifetime_ps": 130, "percent_of_heat": 1.2}], "heat_capacity_weighted_anharmonic_linewidth_percent_of_frequency": 1.7, "cubic_forces_at_classical_thermal_displacements_percent_of_harmonic": 23, "four_phonon_percent_of_heat_carrying_phonons_scattering": 8, "tunnelling_percent_of_conductivity": 3}, "ground_state": {"method": "r²SCAN+rVV10", "program": "dft", "energy_above_hull_meV_per_atom": 51, "magnetic_order": "none"}, "notes_on_the_results": {"notes": ["The direction of the lowest principal value lies 5° from c.", "The conductivity would be 10% higher without four-phonon scattering, and 2% lower in the relaxation-time approximation.", "Our own correction for the longest sound waves, which phono3py's mesh samples poorly, gives 10% of the conductivity.", "The grains' walls are taken to scatter every phonon. The conductivity in grains includes 0.07 W/(m K) of tunnelling, which was calculated again with the walls' scattering added to the modes' widths. The values by axis within one grain include tunnelling.", "Tunnelling isn't calculated again for the mean values without four-phonon scattering and with one isotope of each element, but is held at 0.06 W/(m K).", "By the fitted force constants, the lowest optical mode at Γ is 32 cm⁻¹, moving the atoms mostly along a, with 42% of its kinetic energy on Bi, 32% on Ba (22% on Ba1 and 10% on Ba2) and 23% on In; and the lowest mode of the waves that double the cell, at q = (0, 0, 1/2), is 19 cm⁻¹, moving the atoms mostly along a, with 37% of its kinetic energy on Ba (28% on Ba1), 37% on Bi and 23% on In. Under 40 cm⁻¹ the fit can be off by tens of cm⁻¹, and can hide a weak instability. A mode can be low because its atoms are heavy, so these shares needn't show which atom is held most loosely.", "A separate calculation of its harmonic spectrum, by frozen waves, found no imaginary mode at its own wavevectors."]}, "run_times": {"this_property": ["Drawing of randomly displaced supercells: 2 s on 4 vCPUs (AMD EPYC).", "r²SCAN+rVV10 single point, 146 runs: from 15 s (40 atoms, 18 k-points) to 3.2 min (50 atoms, 40 k-points) on 16 vCPUs, summing to 1.9 h.", "r²SCAN DFPT permittivity and Born charges with their ground state (10 atoms, 120 k-points, further k-points of its own for the field's response): 3.1 min on 16 vCPUs (Intel Xeon).", "phono3py and FourPhonon, phonon Boltzmann transport with three-phonon scattering and randomly sampled four-phonon processes, after a fit of force constants to given forces (10 atoms, 945 three-phonon q-points): 5.2 min on 16 vCPUs (Intel Xeon).", "Together these used 33 vCPU-hours."]}}